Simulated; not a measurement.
{"material": "amorphous SiO₂/largely crystalline HfO₂ with an oxide layer of 50% Dy and 50% Po", "family": "dipole layers between amorphous silica and largely crystalline hafnia", "design": {"dopant": "Dy", "codopant": "Po", "share": 50}, "added_cations_1e14_per_cm2": {"Dy": 3.63, "Po": 3.63}, "method": "Learned potentials made this structure. NEP89 quenched the two films, and PET-MAD relaxed them, and then, with every mass set to 25 u, melted the middle of the stack at 5000 K, held it at 3200 K for 4.5 ps, cooled it to 1400 K in 9 ps and then to 100 K, and relaxed it. r²SCAN in our DFT code at 500 eV (PAW, Γ point, dipole correction) then relaxed it for up to 12 steps, towards 0.12 eV/Å. Atoms tagged 0 stayed where the potentials put them, and those tagged 2 moved as one body. The undoped stacks' and crystalline oxides' values were calculated beforehand in our DFT code, with the same PAW files. A threshold shift is the vacuum step of a blank, which is the same stack with a layer of HfO₂, less this stack's. The learned potential is poor for open 4f shells, so it melted Y in place of Dy, and only the DFT relaxation tells the two apart. There Dy is trivalent, with its 4f electrons held in the core, so their levels are left out of the gap.", "check_against_measurements": "This method missed its check: for six elements, differences between mean shifts were 0.32 V off, where 0.25 was allowed and predicting no change gives 0.44. That supports a large change's direction, and not its size. The other quantities are unchecked. Measured with Dy alone, in other stacks: about −0.25 V from a 1 nm cap, of which an unknown share reached the interface (Van Elshocht et al., Journal of Vacuum Science and Technology B 27, 209, 2009). No measured shift was compared for Po.", "limits": "There is no silicon channel, gate metal or fixed charge, and the layer was put at the interface by hand. The potentials have no explicit long-range electrostatics. PET-MAD's energies favour large dipoles more than r²SCAN's do, so it probably exaggerates differences between layers. The slab's free faces can set its gap. The melt's height is fixed by an assumed volume for each oxide, which the added thickness mostly repeats.", "note": "This is one small glass. Its step scatters from glass to glass by 0.6 to 1.2 V, depending on the layer, so only the mean of many is a prediction. A state's shares are as our DFT code divides it among the atoms, and another division would give other shares.", "caution": "Some of these results are doubtful; see the notes after them.", "zero_of_the_shifts": "The blank only adds HfO₂ to HfO₂, which should shift nothing, yet its vacuum step lies 0.26 ± 0.05 V from that of the stack with no layer, for an unknown cause. So the zero of these shifts is unsure by about that much, and those from the blank were mostly more negative than the measured ones.", "threshold_shift_of_all_cells_V": {"mean": -0.681, "standard_error": 0.073, "cells": 126, "mean_from_the_stack_with_no_layer": -0.402}, "r2SCAN": {"vacuum_step_hafnia_less_silica_eV": -0.904, "slab_gap_eV": 3.759, "highest_filled_state_shares": {"O": 0.83, "Si": 0.0, "Hf": 0.01, "Dy": 0.01, "Po": 0.15}, "lowest_empty_state_shares": {"O": 0.5, "Si": 0.02, "Hf": 0.03, "Dy": 0.03, "Po": 0.42}, "threshold_shift_V": -0.513, "largest_force_left_eV_per_angstrom": 0.104, "dopants": {"Dy": {"effective_coordination_number": 6.05, "oxygen_bond_angstrom": 2.273, "share_of_its_oxygens_on_Si": 0.33, "share_of_its_oxygens_on_Hf": 0.57}, "Po": {"effective_coordination_number": 4.07, "oxygen_bond_angstrom": 2.116, "share_of_its_oxygens_on_Si": 0.41, "share_of_its_oxygens_on_Hf": 0.35}}, "Si_O_Si_bridges": 42, "oxygens_on_one_Si": 12, "O_O_bonds": 0}, "structure_from_the_learned_potentials": {"cell_angstrom": [10.5, 10.5, 30.0], "elements": "O O O O O O Si O O O O O Si Si O O Si O O Si O O Si Si O O O Si O Si Si O O O O O Si O O O Si O O Si Si Si O Si Si Si Si Si O O Si Si O O O O O Si O O Si O O O O O O O Hf O Hf Hf O Hf Hf Hf O Hf O O O O O O O Hf Hf O Hf Hf O O O O Hf O O O Hf O O O O Hf O O O O O Hf O O O Hf Hf Hf O Hf O O O Hf Hf O O O O O O O O O O Hf Hf O O O Hf O O O Dy O Dy Po O O O Po O Po O O Po Dy O Dy O O O O", "tags": "1101110100001111010000111111010101100110101000101111100111111001100000012111212122221221212121112122112121121112211121111222212211221222212111221111111111111111111111", "positions_angstrom": [[0.014, 9.936, 18.872], [5.335, 4.148, 13.459], [5.738, 10.232, 6.537], [5.61, 8.239, 10.941], [0.337, 8.39, 12.282], [4.981, 2.136, 10.109], [6.43, 6.566, 7.765], [0.012, 3.668, 15.796], [1.25, 0.537, 7.65], [0.655, 1.933, 5.53], [3.642, 8.702, 6.975], [6.142, 5.999, 9.287], [8.579, 6.083, 13.133], [5.134, 6.856, 10.265], [10.044, 1.38, 9.353], [3.044, 1.347, 13.091], [0.728, 7.141, 8.166], [2.278, 1.777, 9.716], [9.621, 7.134, 5.619], [8.644, 1.46, 8.504], [10.139, 5.967, 7.923], [3.02, 0.403, 5.857], [5.902, 4.917, 12.203], [7.08, 0.349, 12.954], [1.818, 5.748, 17.132], [6.948, 1.515, 11.843], [0.514, 0.428, 12.021], [9.03, 4.483, 15.784], [0.461, 9.756, 5.424], [4.666, 9.262, 11.818], [0.999, 1.764, 8.686], [4.733, 5.81, 11.443], [2.16, 6.698, 7.514], [0.754, 7.191, 9.821], [8.83, 7.423, 13.994], [4.944, 6.432, 7.051], [1.363, 0.512, 6.033], [7.602, 2.348, 9.389], [8.539, 10.177, 12.636], [7.773, 0.113, 8.278], [3.787, 1.071, 9.832], [8.379, 9.39, 6.108], [5.438, 0.437, 17.012], [7.14, 9.61, 7.165], [4.124, 10.233, 6.914], [3.674, 7.267, 7.686], [3.511, 6.432, 14.626], [10.28, 2.947, 6.514], [10.184, 7.538, 10.989], [9.892, 9.753, 11.912], [1.492, 1.015, 13.187], [6.514, 2.443, 10.593], [6.584, 3.957, 11.107], [0.056, 8.493, 7.57], [9.87, 8.713, 6.118], [1.152, 3.718, 14.498], [1.476, 0.084, 14.561], [5.767, 9.92, 12.804], [1.164, 4.977, 13.578], [5.267, 9.603, 20.558], [7.15, 4.541, 18.567], [9.252, 5.818, 6.567], [8.962, 2.128, 7.052], [3.921, 10.365, 10.884], [6.855, 3.307, 17.514], [9.746, 4.379, 5.923], [3.961, 7.389, 9.281], [6.796, 8.162, 7.828], [7.65, 5.815, 6.972], [4.055, 0.388, 8.408], [0.745, 3.134, 7.83], [0.62, 2.321, 13.799], [5.248, 6.762, 23.046], [5.407, 3.42, 16.899], [5.18, 0.536, 19.049], [8.825, 5.881, 19.101], [5.247, 2.878, 24.519], [7.001, 8.446, 20.426], [3.498, 4.174, 24.149], [1.78, 0.543, 19.204], [1.748, 2.878, 24.521], [6.999, 9.425, 24.146], [10.498, 0.395, 22.76], [6.998, 2.924, 22.564], [9.398, 9.85, 15.233], [5.25, 8.13, 24.517], [5.248, 0.07, 24.571], [5.308, 1.79, 20.826], [3.496, 2.923, 22.564], [7.199, 10.305, 16.28], [3.498, 9.424, 24.146], [3.315, 7.208, 18.939], [6.996, 4.174, 24.149], [0.022, 3.243, 20.454], [8.813, 7.019, 20.901], [3.472, 9.907, 18.848], [3.498, 0.396, 22.757], [3.262, 4.53, 18.865], [8.746, 6.76, 23.047], [0.001, 8.174, 22.56], [1.753, 9.586, 20.682], [0.125, 4.575, 18.83], [10.498, 9.422, 24.148], [1.728, 4.347, 20.78], [3.499, 5.647, 22.76], [8.64, 0.833, 17.192], [3.41, 1.96, 18.914], [1.747, 6.76, 23.044], [8.738, 1.82, 20.815], [5.292, 4.32, 20.538], [7.083, 0.75, 14.516], [8.748, 8.129, 24.518], [8.747, 0.071, 24.576], [6.975, 3.259, 20.494], [1.732, 1.778, 20.901], [8.76, 9.562, 20.684], [10.499, 2.922, 22.567], [8.82, 0.528, 19.206], [10.497, 8.481, 20.464], [3.522, 3.242, 20.476], [8.729, 4.367, 20.548], [5.249, 1.511, 23.046], [3.499, 8.173, 22.562], [1.748, 5.32, 24.572], [5.247, 5.32, 24.573], [1.702, 5.896, 19.302], [1.748, 1.51, 23.048], [8.749, 2.879, 24.522], [7.996, 3.344, 16.334], [0.197, 2.017, 18.815], [8.744, 5.32, 24.575], [6.996, 5.646, 22.759], [1.708, 7.088, 20.954], [7.001, 8.175, 22.561], [1.747, 8.128, 24.516], [7.0, 0.398, 22.759], [1.749, 0.069, 24.574], [3.526, 8.505, 20.463], [10.497, 4.174, 24.151], [7.06, 9.997, 18.884], [4.721, 6.246, 16.777], [7.166, 7.098, 18.956], [8.75, 1.511, 23.05], [10.496, 5.646, 22.761], [7.057, 5.985, 12.645], [6.926, 2.131, 18.706], [4.492, 4.546, 15.303], [9.38, 8.918, 10.557], [10.386, 1.08, 15.882], [2.151, 6.988, 13.19], [10.483, 7.151, 18.926], [1.295, 7.696, 14.876], [2.509, 3.447, 15.377], [2.999, 7.378, 16.475], [3.501, 8.501, 12.611], [3.456, 0.625, 15.357], [3.896, 9.244, 15.376], [7.572, 8.375, 16.378], [9.51, 7.926, 15.839], [1.832, 3.423, 17.526], [8.971, 5.73, 16.788], [5.22, 5.899, 18.917], [9.47, 6.264, 11.727], [5.234, 7.115, 20.88], [8.838, 4.841, 14.198], [1.828, 1.052, 16.982]]}, "structure_after_r2SCAN": {"cell_angstrom": [10.5, 10.5, 30.0], "elements": "O O O O O O Si O O O O O Si Si O O Si O O Si O O Si Si O O O Si O Si Si O O O O O Si O O O Si O O Si Si Si O Si Si Si Si Si O O Si Si O O O O O Si O O Si O O O O O O O Hf O Hf Hf O Hf Hf Hf O Hf O O O O O O O Hf Hf O Hf Hf O O O O Hf O O O Hf O O O O Hf O O O O O Hf O O O Hf Hf Hf O Hf O O O Hf Hf O O O O O O O O O O Hf Hf O O O Hf O O O Dy O Dy Po O O O Po O Po O O Po Dy O Dy O O O O", "tags": "1101110100001111010000111111010101100110101000101111100111111001100000012111212122221221212121112122112121121112211121111222212211221222212111221111111111111111111111", "positions_angstrom": [[0.25, 10.411, 18.737], [5.452, 4.256, 13.468], [5.738, 10.232, 6.537], [5.659, 8.297, 10.866], [0.418, 8.593, 12.231], [4.987, 2.309, 9.967], [6.43, 6.566, 7.765], [0.23, 4.01, 15.71], [1.25, 0.537, 7.65], [0.655, 1.933, 5.53], [3.642, 8.702, 6.975], [6.142, 5.999, 9.287], [8.605, 6.378, 13.064], [5.158, 6.898, 10.251], [10.046, 1.378, 9.355], [3.228, 1.572, 13.049], [0.728, 7.141, 8.166], [2.298, 1.803, 9.69], [9.621, 7.134, 5.619], [8.644, 1.46, 8.504], [10.139, 5.967, 7.923], [3.02, 0.403, 5.857], [5.971, 5.013, 12.188], [7.162, 0.501, 12.894], [2.074, 6.1, 17.01], [6.87, 1.606, 11.763], [0.703, 0.617, 12.044], [9.267, 4.851, 15.716], [0.461, 9.756, 5.424], [4.81, 9.373, 11.782], [0.999, 1.764, 8.686], [4.763, 5.889, 11.461], [2.16, 6.698, 7.514], [0.776, 7.291, 9.804], [8.766, 7.773, 13.866], [4.944, 6.432, 7.051], [1.363, 0.512, 6.033], [7.621, 2.4, 9.349], [8.682, 10.477, 12.567], [7.773, 0.113, 8.278], [3.84, 1.169, 9.791], [8.379, 9.39, 6.108], [5.59, 0.919, 16.911], [7.14, 9.61, 7.165], [4.124, 10.233, 6.914], [3.674, 7.267, 7.686], [3.649, 6.706, 14.485], [10.28, 2.947, 6.514], [10.232, 7.779, 10.94], [10.032, 10.002, 11.872], [1.7, 1.191, 13.207], [6.508, 2.557, 10.52], [6.626, 4.057, 11.074], [0.056, 8.493, 7.57], [9.87, 8.713, 6.118], [1.362, 3.956, 14.413], [1.723, 0.298, 14.597], [5.977, 9.916, 12.758], [1.374, 5.146, 13.404], [5.517, 10.099, 20.465], [7.414, 5.0, 18.472], [9.252, 5.818, 6.567], [8.962, 2.128, 7.052], [4.117, 10.534, 10.887], [7.09, 3.76, 17.446], [9.746, 4.379, 5.923], [3.961, 7.389, 9.281], [6.796, 8.162, 7.828], [7.65, 5.815, 6.972], [4.055, 0.388, 8.408], [0.745, 3.134, 7.83], [0.826, 2.512, 13.821], [5.501, 7.282, 22.932], [5.621, 3.892, 16.895], [5.401, 1.025, 18.976], [9.082, 6.345, 18.997], [5.5, 3.398, 24.405], [7.238, 8.922, 20.3], [3.75, 4.694, 24.035], [2.025, 1.003, 19.12], [2.001, 3.399, 24.407], [7.252, 9.946, 24.032], [10.751, 0.916, 22.646], [7.25, 3.445, 22.45], [9.594, 10.232, 15.129], [5.503, 8.651, 24.403], [5.5, 0.591, 24.457], [5.555, 2.295, 20.718], [3.748, 3.444, 22.45], [7.366, 10.692, 16.261], [3.751, 9.945, 24.032], [3.555, 7.687, 18.783], [7.248, 4.695, 24.035], [0.269, 3.716, 20.349], [9.075, 7.525, 20.778], [3.72, 10.378, 18.765], [3.751, 0.917, 22.643], [3.52, 5.001, 18.762], [8.998, 7.281, 22.933], [0.254, 8.695, 22.446], [1.988, 10.064, 20.576], [0.371, 5.033, 18.737], [10.751, 9.942, 24.034], [1.977, 4.835, 20.672], [3.752, 6.167, 22.646], [8.848, 1.25, 17.077], [3.648, 2.436, 18.824], [2.0, 7.281, 22.93], [8.999, 2.318, 20.693], [5.552, 4.82, 20.421], [7.112, 0.97, 14.435], [9.001, 8.65, 24.404], [9.0, 0.592, 24.462], [7.234, 3.762, 20.399], [1.96, 2.274, 20.787], [8.99, 10.058, 20.548], [10.751, 3.442, 22.453], [9.049, 1.007, 19.095], [10.735, 8.958, 20.339], [3.783, 3.74, 20.371], [8.983, 4.869, 20.463], [5.502, 2.032, 22.932], [3.752, 8.694, 22.448], [2.0, 5.84, 24.458], [5.5, 5.841, 24.459], [1.954, 6.358, 19.187], [2.0, 2.031, 22.934], [9.002, 3.4, 24.407], [8.199, 3.744, 16.249], [0.452, 2.483, 18.671], [8.997, 5.841, 24.461], [7.249, 6.167, 22.645], [1.965, 7.574, 20.826], [7.254, 8.696, 22.447], [2.0, 8.649, 24.402], [7.253, 0.919, 22.644], [2.001, 0.59, 24.46], [3.772, 8.971, 20.342], [10.75, 4.695, 24.036], [7.278, 10.452, 18.723], [4.948, 6.696, 16.628], [7.418, 7.557, 18.848], [9.002, 2.032, 22.936], [10.748, 6.167, 22.647], [7.096, 6.121, 12.607], [7.184, 2.582, 18.622], [4.654, 4.901, 15.267], [9.508, 9.192, 10.497], [10.669, 1.391, 15.891], [2.26, 7.185, 13.074], [10.738, 7.621, 18.791], [1.374, 7.901, 14.714], [2.72, 3.75, 15.304], [3.207, 7.736, 16.312], [3.592, 8.711, 12.575], [3.724, 0.939, 15.34], [4.209, 9.562, 15.382], [7.723, 8.76, 16.287], [9.602, 8.297, 15.639], [2.06, 3.849, 17.459], [9.229, 6.106, 16.707], [5.464, 6.37, 18.78], [9.468, 6.533, 11.654], [5.47, 7.611, 20.738], [9.04, 5.208, 14.14], [2.141, 1.421, 16.916]]}, "notes_on_the_results": {"known_limit": "Where our DFT code holds a lanthanide's 4f shell in the core, it uses pslibrary's PAW files with an added f projector. That projector was set by agreement with VASP, so a repeat in VASP isn't wholly independent. "}, "run_times": ["melt and quench of 2 cells with the learned potential PET-MAD, 64 runs (166 atoms): 2,064 to 7,037 s each on 4 vCPUs (AMD EPYC, Intel Xeon).", "r²SCAN relaxation in our DFT code, 128 runs (166 atoms): 518 to 2,985 s each on 16 vCPUs (AMD EPYC, Intel Xeon).", "HSE06 single point in our DFT code, 4 runs (166 atoms): 875 to 1,582 s each on 16 vCPUs (AMD EPYC, Intel Xeon)."]}